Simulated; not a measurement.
{"formula": "YVO4", "space_group": "I4_1/amd", "property": "the band gap in the modified Becke–Johnson potential, a semilocal stand-in for a hybrid", "method": {"name": "the mBJ potential, starting from the crystal as relaxed in r²SCAN", "program": "VASP 6.6.1", "run_in": "mBJ", "in_general": "Tran and Blaha's potential (2009) is made for gaps. It is self-consistent on the ground state's structure and magnetic order, without spin–orbit coupling. In our tests against measured gaps, it erred by 0.2 eV without bias for 29 common s–p semiconductors, where r²SCAN was 0.55 too low. mBJ averaged 0.7 too low for wide-gap insulators, 0.4 for empty d shells and 1.3 for copper(I). Open d shells can be far off. VASP gives the potential and its levels, and our own scripts find the band edges.", "caveats": ["The authors of mBJ fitted its two parameters to the measured band gaps of 23 solids, and this crystal may have been among them."]}, "values": {"band_gap_in_mBJ_in_eV": 3.74, "excess_of_the_least_direct_gap_over_the_band_gap_in_mBJ_in_eV": 0}, "structure": {"origin_choice": 2, "cell": {"a": 7.129, "c": 6.284}, "sites": [["Y", "4a", 0, 0.75, 0.125], ["V", "4b", 0, 0.25, 0.375], ["O", "16h", 0, 0.066, 0.2014]], "relaxed_in": "r²SCAN", "starting_structure": "a measured one from the Crystallography Open Database"}, "notes_on_the_results": {"notes": ["Band gap in mBJ, by VASP, on the structure that r²SCAN gave: 3.74 eV, direct, at Γ.", "The potential's strength c, which follows from the cell's mean of |∇ρ|/ρ, is 1.43. Becke and Johnson's own potential has c = 1.", "Band gap in r²SCAN itself, by our DFT code in the ground state: 3.34 eV, direct, at Γ."]}, "run_times": {"this_calculation": ["VASP, mBJ ground state and band-edge search (12 atoms, 4×4×4 k-mesh): 2.0 min on 16 vCPUs (Intel Xeon)."]}}